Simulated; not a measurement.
{"formula": "Sc2O3", "space_group": "Ia-3", "property": "the elastic constants, and the bulk, shear and Young's moduli", "method": {"name": "small strains, starting from the crystal as relaxed in rVV10", "program": "VASP 6.6.1", "run_in": "rVV10", "as_run": ["VASP strained the relaxed crystal, in rVV10."], "in_general": "The cell is strained slightly along each independent direction, its atoms are relaxed, and the elastic constants are read from the stresses, in the ground state's own method and magnetic order. The moduli are Hill's means for a dense polycrystal at 0 K. They say how a perfect crystal gives at first, and nothing of when it yields or breaks. Our DFT code, VASP or ABINIT gives the forces and stresses, and our own scripts fit the constants to them. Outside our DFT code they also relax the atoms, and they correct VASP's stress for its cutoff."}, "notes": ["VASP strained the relaxed crystal, in rVV10."], "caution": "Some of these results are doubtful; see the notes after them.", "values": {"bulk_modulus_in_GPa": null, "shear_modulus_in_GPa": null, "Young's_modulus_in_GPa": null}, "structure": {"cell": {"a": 9.916}, "sites": [["Sc", "8a", 0, 0, 0], ["Sc", "24d", 0.2851, 0, 0.25], ["O", "48e", 0.0954, 0.142, 0.6309]], "relaxed_in": "rVV10", "starting_structure": "a measured one from the Crystallography Open Database"}, "notes_on_the_results": {"notes": ["Stiffness: no reliable result. Two cells with opposite strains lie on average 0.05 meV per atom lower than they would if their stress were linear in the strain, so the stresses give no reliable elastic constants. That happens where the atoms are about to shift off their places, and any strain of that kind tips them.", "A linear fit to the stresses all the same gives, in GPa, C₁₁ = 267, C₁₂ = 122, C₄₄ = 85.5 (atoms relaxed under strains of about 1%). Hill's mean of those gives a bulk modulus of 170 GPa and a shear modulus of 80.0 GPa. These numbers may be far off, and don't count as results."]}, "run_times": {"this_calculation": ["The learned potential PET-OMat, finite-difference Hessian to precondition DFT's relaxation, 3 runs (40 atoms): 13 to 20 s each on 4 vCPUs (AMD EPYC), summing to 52 s.", "VASP, rVV10 relaxation in a fixed cell for the elastic constants, 3 runs (40 atoms, 32 k-points): from 7.7 min (2 steps) to 21 min (4 steps) on 32 vCPUs (AMD EPYC), summing to 43 min.", "Together these used 23 vCPU-hours."]}}